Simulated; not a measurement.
{"material": "amorphous Al₂O₃", "defect": "Y in place of Al", "method": "These results are calculated by density functional theory, in the hybrid HSE06 unless a key names another functional. The film is modelled by 6 periodic cells, with no surface, which were chosen from 8 for a low energy and a wide gap. First the learned potential PET-MAD-S 1.6 quenched them from the melt at about 60 K/ps, with springs to keep hot anions from pairing. r²SCAN then aged each by keeping whichever of over 100 local disturbances lowered it, and r²SCAN+rVV10 relaxed it to zero stress. Plain r²SCAN then relaxed its atoms once more. Each site is a random Al atom of a cell. The film only relaxes about the defect, and isn't melted or annealed with it, so an impurity that was there during growth may be bonded otherwise. Our plane-wave PAW DFT code relaxed each charge at fixed volume and spin, first in r²SCAN (500 eV) from distorted starts and from the neighbouring charges' structures, and then in HSE06 (450 eV) from the best of those, at the k-point (¼, ¼, ¼), with Γ too for the band edges. Spin–orbit coupling and zero-point motion are left out. Charged cells have Kumagai and Oba's correction, and vertical levels that of Gake et al., both in our own code, with the film's dielectric constants from perturbation theory in r²SCAN, at Γ in one to three of its cells.", "known_error": "In our tests, mostly on vacancies, H and main-group guests in oxides and nitrides, a site's thermodynamic level in HSE06 moved by 0.05 eV in VASP at the same structures (root mean square), by 0.2 in a cell four times as large, and by 0.2 with 60% more starts, which moved a mean of six sites by 0.1. Most hardly moved, and a few by 1 eV or more. Those starts moved HSE06's vertical levels by 0.4 eV, and formation energies in both HSE06 and r²SCAN by 0.2, apart from two sites in Si₃N₄. Where we compared them, HSE06's gaps of such cells lay from about 1.5 eV under measured ones (SiO₂ and AlN) to about 1 over (Nb₂O₅), so whether a level near an edge is in a real film's gap isn't settled.", "check_against_measurements": "In HSE06, eleven vertical levels in amorphous oxides were 0.9 eV from measured absorption, photoemission and detrapping energies (root mean square), which misses our bar of 0.6, though an absorption also has the attraction that these leave out. The error in a change was 1.2 eV, against 2.1 for predicting none. HSE06's thermodynamic levels in two silicate glasses failed against redox potentials in melts: under 80% of pairs were in order, and changes were worse than predicting none. A melt compensates each charge and these cells don't, and the errors follow the defect's charge, by about 1 eV for each unit.", "definitions": "A level is the Fermi level at which two relaxed charges are equal in energy, whatever barrier lies between them. A vertical level keeps the atoms of its first charge, and has no attraction between electron and hole. Each method's edges are its own highest filled and lowest empty levels of the same cell with nothing added. They can be tail states, and they and the film's own traps can lie on the miscoordinated atoms that a fast quench leaves. U is the level at which a charge gains an electron less that at which it loses one. It is given only at sites where every carrier is on or beside the defect, and the spin on the Y changes in both steps with no bond between anions made or broken, so its mean needn't be the difference of the mean levels. A carrier counts as spread if under about half of it lies in a sphere of 15 atoms' volume. So small a cell can't hold a shallow, hydrogen-like state. A state with no unpaired electron is spin-restricted. Each method has its own state of each charge, which is the lowest that it found, except that one with a spread carrier has to be 0.7 eV lower to count, and one with a carrier trapped elsewhere 0.5 eV. Charges that weren't tried can be lower, as the film itself can trap further carriers. A bond is any contact within 0.45 Å of the covalent radii's sum that no third atom bridges at over 80°. Formation energies have the Fermi level at the method's own valence edge, and exchange atoms with hcp Y and fcc Al. They leave out what the glass itself gained, where undoing the defect shows a gain. If the Y held all the change, its formal valence would be the charge plus 3.", "charges_tried": ["+1", "0", "−1"], "sites": 6, "levels": [{"charges": "+1/0", "above_valence_edge_in_hse06_ev": {"mean": 0.69, "standard_deviation": 0.37, "sites": 6}, "below_conduction_edge_in_hse06_ev": {"mean": 4.77, "standard_deviation": 0.39, "sites": 6}, "above_valence_edge_by_site_in_hse06_ev": [0.27, 1.07, 0.95, 0.87, 0.18, 0.79], "above_valence_edge_where_all_carriers_are_on_or_beside_the_defect_in_hse06_ev": {"mean": 0.62, "standard_deviation": 0.45, "sites": 4}, "above_valence_edge_in_r2scan_ev": {"mean": 0.04, "standard_deviation": 0.19, "sites": 6}, "notes_on_hse06": ["At 4 of the 6 sites the spin changes on the atoms beside the Y, and hardly on the Y itself.", "At 2 of the 6 sites a carrier lies mainly on the film's atoms beyond the defect's first neighbours at charge +1, in a trap that the film has anyway or that the defect made."]}, {"charges": "0/−1", "above_valence_edge_in_hse06_ev": {"mean": 5.55, "standard_deviation": 0.35, "sites": 6}, "below_conduction_edge_in_hse06_ev": {"mean": -0.09, "standard_deviation": 0.23, "sites": 6}, "above_valence_edge_by_site_in_hse06_ev": [5.85, 5.94, 5.64, 5.59, 5.02, 5.24], "above_valence_edge_where_all_carriers_are_on_or_beside_the_defect_in_hse06_ev": {"mean": 5.53, "standard_deviation": 0.47, "sites": 3}, "above_valence_edge_in_r2scan_ev": {"mean": 4.6, "standard_deviation": 0.35, "sites": 6}, "notes_on_hse06": ["At 4 of the 6 sites it lies above the conduction edge, so charge −1 is at best metastable.", "At 3 of the 6 sites a carrier lies mainly on the film's atoms beyond the defect's first neighbours at charge −1, in a trap that the film has anyway or that the defect made."]}], "vertical_levels": [{"from_charge": "+1", "to_charge": "0", "above_valence_edge_in_hse06_ev": {"mean": 2.81, "standard_deviation": 0.86, "sites": 4}, "below_conduction_edge_in_hse06_ev": {"mean": 2.71, "standard_deviation": 0.82, "sites": 4}, "above_valence_edge_by_site_in_hse06_ev": [2.3, 3.31, 3.74, null, 1.88, null], "notes_on_hse06": ["At 2 of the 6 sites there is no value, as a carrier lay away from the defect, the orbital nearest the gap wasn't the defect's, the changed state wasn't found on it, or a calculation failed. The mean leaves such sites out."]}, {"from_charge": "−1", "to_charge": "0", "above_valence_edge_in_hse06_ev": {"mean": 3.63, "standard_deviation": 0.78, "sites": 3}, "below_conduction_edge_in_hse06_ev": {"mean": 1.83, "standard_deviation": 0.65, "sites": 3}, "above_valence_edge_by_site_in_hse06_ev": [null, 4.26, 3.87, null, 2.76, null], "notes_on_hse06": ["At 3 of the 6 sites there is no value, as a carrier lay away from the defect, the orbital nearest the gap wasn't the defect's, the changed state wasn't found on it, or a calculation failed. The mean leaves such sites out."]}], "states_in_hse06": [{"charge": "+1", "sites_by_where_its_carriers_lie": {"on or beside the defect": 4, "some trapped elsewhere in the film": 2}, "sites_where_it_is_the_lowest_of_the_charges_tried_somewhere_in_the_gap": 6, "sites_by_unpaired_electrons": {"1": 6}, "sites_by_element_with_most_spin": {"O": 6}, "the_guests_spin_and_bonds_are_of": "the 4 of these sites with no carrier elsewhere", "spin_on_the_added_Y_where_the_state_has_unpaired_electrons": {"mean": 0.0, "standard_deviation": 0.01, "sites": 4}, "bonds_of_the_added_Y": {"O": {"mean_number": 6.2, "mean_length_angstrom": 2.27}}, "formation_energy_in_r2scan_ev": {"mean": 0.15, "standard_deviation": 0.62, "sites": 6}}, {"charge": "0", "sites_where_it_is_the_lowest_of_the_charges_tried_somewhere_in_the_gap": 6, "sites_by_unpaired_electrons": {"0": 6}, "bonds_of_the_added_Y": {"O": {"mean_number": 6.5, "mean_length_angstrom": 2.29}}, "formation_energy_in_r2scan_ev": {"mean": 0.19, "standard_deviation": 0.54, "sites": 6}}, {"charge": "−1", "sites_by_where_its_carriers_lie": {"some trapped elsewhere in the film": 3, "on or beside the defect": 3}, "sites_where_it_is_the_lowest_of_the_charges_tried_somewhere_in_the_gap": 2, "sites_by_unpaired_electrons": {"1": 6}, "sites_by_element_with_most_spin": {"Al": 5, "Y": 1}, "the_guests_spin_and_bonds_are_of": "the 3 of these sites with no carrier elsewhere", "spin_on_the_added_Y_where_the_state_has_unpaired_electrons": {"mean": 0.28, "standard_deviation": 0.02, "sites": 3}, "bonds_of_the_added_Y": {"O": {"mean_number": 6.3, "mean_length_angstrom": 2.38}}, "formation_energy_in_r2scan_ev": {"mean": 4.8, "standard_deviation": 0.64, "sites": 6}}], "film": {"cells": 6, "atoms_in_a_cell": {"Al": 44, "O": 66}, "atoms_of_all_its_cells_by_number_of_bonds_in_r2scan": {"Al": {"4": 123, "5": 122, "6": 19}, "O": {"2": 13, "3": 342, "4": 41}}, "density_in_r2scan_rvv10_g_per_cm3": 3.18, "static_dielectric_constant_in_r2scan": 7.95, "electronic_dielectric_constant_in_r2scan": 2.79, "gap_in_hse06_ev": 5.46, "gap_in_r2scan_ev": 4.36, "cells_found_to_trap_one_hole_stably_with_nothing_added_in_hse06": "6 of 6", "level_of_that_hole_above_valence_edge_in_hse06_ev": {"mean": 0.62, "standard_deviation": 0.25, "sites": 6}, "cells_found_to_trap_one_electron_stably_with_nothing_added_in_hse06": "0 of 6"}, "run_times": ["a batch of r²SCAN relaxations in our DFT code, 86 runs (110 atoms): 11 to 578 s each on 16 vCPUs (AMD EPYC).", "a batch of r²SCAN single points in our DFT code, 6 runs (110 atoms): 9 to 12 s each on 16 vCPUs (AMD EPYC).", "a batch of HSE06 relaxations in our DFT code, 35 runs (110 atoms): 51 to 1,193 s each on 16 vCPUs (AMD EPYC).", "a batch of HSE06 single points in our DFT code, 10 runs (110 atoms): 19 to 308 s each on 16 vCPUs (AMD EPYC)."]}